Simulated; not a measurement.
{"reaction": "V(vinyl)4 → VH(vinyl)3 + C2H2", "what": "β-Hydride elimination from vinyl in tetravinylvanadium, in the gas", "ligands": {"vinyl": "vinyl"}, "about": "Each species is calculated as one uncharged molecule in vacuum, in its lowest form found, whatever its form in a real solid, liquid or vapour. Molecules are chosen to fill series, and some have never been made.", "series": ["β-Hydride elimination from vinyl in M(vinyl)4, in the gas", "β-Hydride elimination from X in VX4, in the gas"], "method": {"program": "The DFT code, in Gaussian basis sets, with all electrons and scalar relativity (X2C).", "structures": "Shapes, conformers and spins were searched with the learned potential OrbMol-v2. The lowest few of each spin were then relaxed in PBE0-D3(BJ), which also gave the harmonic vibrations. That used x2c-TZVPPall on C and H, and the energies' basis on other atoms.", "energies": "Single points on those structures, each with a search for lower electronic states, in x2c-TZVPPall (quadruple zeta from K on) with added diffuse functions, and with no counterpoise correction. Open shells are unrestricted, and so is a singlet where that lowers it. Each species has the spin that is lowest in ωB97M-V, which is the main method. ωB97M(2) is a double hybrid. Its second-order term can fail badly for a partly filled d shell, above all in the first row.", "CCSD(T)": "On restricted Hartree–Fock orbitals, in x2c-TZVPPall, plus MP2's change on going to x2c-QZVPPall with added diffuse functions. Hf to Hg instead have cc-pwCVTZ-PP and cc-pwCVQZ-PP, with core potentials. The valence is correlated, with any shells just under it, and the rest is frozen. It isn't extrapolated to a complete basis.", "thermal_terms": "An ideal gas at 1 bar, of rigid rotors with PBE0-D3(BJ)'s unscaled harmonic vibrations. The entropy of modes under about 100 cm⁻¹ is damped by Grimme's formula. Only one conformer counts, so entropies and free energies of floppy molecules are rough. All the methods share these terms, and the spin–orbit shift.", "charges_and_bond_orders": "Intrinsic charges and spin populations come from the DFT code's own form of intrinsic atomic orbitals, and bond orders are Wiberg–Mayer indices in similar orbitals.", "spin_orbit_coupling": "Only degenerate radicals' first-order lowering is counted, from their PBE0 orbitals, or for a free atom from the DFT code's built-in PBE atom."}, "check_against_measurements": "This kind of step is unchecked, as the check had no such case. On 16 measured enthalpies of reductive elimination (of H2, CH4, SiH4 or a halogen, mostly from groups 13 and 14), ωB97M-V is off by a mean of 11 kJ/mol (3.7%), and passes the marks that were set beforehand.", "check_of_the_search": "Of 139 random reactions that were searched again, with 2.5 times the effort and other random starts, 0 of 263 species and 2 of 32 saddles came out over 4 kJ/mol lower. The largest fall in a barrier was 41 kJ/mol (13%). The reaction enthalpies moved by a mean of 0.1 kJ/mol (0.04%). That leaves out 1 whose repeat hadn't ended.", "products_less_reactants": {"enthalpy_at_298_K_kJ_per_mol": {"ωB97M-V": 170.4, "PBE0-D3(BJ)": 194.5, "r²SCAN-D4": 184.5, "ωB97M(2)": 152.5, "CCSD(T)": 159.5}, "agreement": "The 5 values agree on its sign. They span 42 kJ/mol, or 25% of ωB97M-V's.", "its_parts_kJ_per_mol": {"ωB97M-V electronic energy": 190.9, "spin–orbit shift": 0.0, "PBE0-D3(BJ) zero-point energy": -19.8, "heating to 298 K": -0.7}, "PBE0-D3(BJ)_entropy_at_298_K_J_per_mol_K": 130, "ωB97M-V_Gibbs_energy_at_1_bar_kJ_per_mol": {"298 K": 132, "500 K": 102, "700 K": 72}, "D3(BJ)_dispersion's_part_of_PBE0's_value_kJ_per_mol": 10.5}, "barrier": {"path": "One step, in the reactant's spin, in which a hydrogen moves from the ligand's β carbon to the centre, through a four-membered ring. No other mechanism was searched, and one may be faster.", "no_result": "The learned potential OrbMol-v2 found a saddle point, but neither PBE0-D3(BJ) nor ωB97M-V gave one from it that joins these reactants and products. That doesn't show that there is none."}, "species": [{"species": "V(vinyl)4", "name": "tetravinylvanadium", "formula": "C8H12V", "spin": "doublet", "⟨S²⟩_in_ωB97M-V": 0.765, "starts_relaxed": {"by the learned potential": 48, "by DFT, until clearly higher": 3}, "in_PBE0-D3(BJ)": {"bonds_to_the_centre": [{"ligand": "vinyl", "count": 4, "distances_Å": {"V–C": 1.997}, "bond_order": 0.86, "relaxed_force_constant_N_per_m": 217, "ligand's_intrinsic_charge_e": -0.32}], "angles_degrees": {"C–V–C": [103, 113]}, "centre's_charge_e": {"intrinsic": 1.27, "Bader": 1.76}, "centre's_intrinsic_spin_population": 1.16, "dipole_moment_D": 0.02, "highest_filled_level_eV": -6.53, "orbital_gap_eV": 3.8, "zero_point_energy_kJ_per_mol": 430.4, "entropy_at_298_K_J_per_mol_K": 490, "strongest_harmonic_infrared_bands_[cm⁻¹,km/mol]": [[570, 250], [615, 96], [998, 105], [1028, 73], [3092, 90]], "atoms_Å": "V 0.000 0.000 0.000; C 2.790 0.714 0.025; C 1.571 1.223 -0.165; H 3.702 1.289 -0.129; H 2.939 -0.315 0.344; H 1.482 2.266 -0.472; C -2.175 1.304 1.359; C -0.978 0.751 1.571; H -2.810 1.670 2.165; H -2.585 1.416 0.358; H -0.611 0.677 2.596; C -0.653 0.555 -2.749; C -1.113 -0.060 -1.657; H -1.231 0.639 -3.669; H 0.331 1.015 -2.776; H -2.104 -0.516 -1.693; C 0.041 -2.563 1.309; C 0.521 -1.913 0.247; H -0.674 -2.103 1.988; H 0.334 -3.580 1.564; H 1.226 -2.428 -0.407"}}, {"species": "VH(vinyl)3", "name": "hydridotrivinylvanadium", "formula": "C6H10V", "spin": "doublet", "⟨S²⟩_in_ωB97M-V": 0.769, "starts_relaxed": {"by the learned potential": 48, "by DFT, until clearly higher": 4}, "in_PBE0-D3(BJ)": {"bonds_to_the_centre": [{"ligand": "H", "count": 1, "distances_Å": {"V–H": 1.631}, "bond_order": 0.75, "relaxed_force_constant_N_per_m": 175, "ligand's_intrinsic_charge_e": -0.22}, {"ligand": "vinyl", "count": 2, "distances_Å": {"V–C": 1.965}, "bond_order": 0.82, "relaxed_force_constant_N_per_m": 255, "ligand's_intrinsic_charge_e": -0.23}, {"ligand": "vinyl", "count": 1, "distances_Å": {"V–C": 1.998}, "bond_order": 0.88, "relaxed_force_constant_N_per_m": 184, "ligand's_intrinsic_charge_e": -0.36}], "angles_degrees": {"C–V–C": [110, 113, 127], "C–V–H": [85, 95, 121]}, "centre's_charge_e": {"intrinsic": 1.04, "Bader": 1.61}, "centre's_intrinsic_spin_population": 1.09, "dipole_moment_D": 2.14, "highest_filled_level_eV": -5.86, "orbital_gap_eV": 4.13, "zero_point_energy_kJ_per_mol": 339.2, "entropy_at_298_K_J_per_mol_K": 420, "strongest_harmonic_infrared_bands_[cm⁻¹,km/mol]": [[506, 47], [599, 53], [656, 44], [937, 40], [1784, 146]], "atoms_Å": "V 0.000 0.000 0.000; H -1.514 -0.525 -0.308; C 0.675 -2.037 -0.427; C 1.474 -1.269 0.286; H -0.328 -1.625 -0.813; H 0.745 -3.080 -0.720; H 2.418 -1.536 0.738; C 0.295 1.746 1.435; C -0.869 1.121 1.365; H 1.163 1.392 0.821; H 0.585 2.619 2.014; H -1.766 1.395 1.903; C 1.089 0.697 -2.743; C 0.225 0.932 -1.752; H 1.093 1.282 -3.661; H 1.832 -0.092 -2.685; H -0.485 1.754 -1.893"}}, {"species": "C2H2", "name": "acetylene", "formula": "C2H2", "smiles": "C#C", "spin": "singlet"}], "run_times": ["search over shapes, conformers and spins, with the learned potential OrbMol-v2, 3 runs (4 to 21 atoms): 14 to 379 s each on 4 vCPUs (AMD EPYC).", "PBE0-D3(BJ) relaxations and vibrations, in the DFT code, 2 runs (17 to 21 atoms): 923 to 1,011 s each on 8 vCPUs (AMD EPYC).", "single points in four functionals, with PBE0's charges and bond orders, in the DFT code, 2 runs (17 to 21 atoms): 272 to 595 s each on 8 vCPUs (AMD EPYC, Intel Xeon).", "PBE0-D3(BJ) relaxations and vibrations, in the DFT code (4 atoms): 8 s on 4 vCPUs (AMD EPYC).", "single points in four functionals, with PBE0's charges and bond orders, in the DFT code (4 atoms): 18 s on 4 vCPUs (AMD EPYC).", "CCSD(T) in a triple-zeta basis, and MP2 in a quadruple-zeta one, in the DFT code (21 atoms): 118 s on one H200.", "CCSD(T) in a triple-zeta basis, and MP2 in a quadruple-zeta one, in the DFT code, in which at least one calculation stopped for want of memory (17 atoms): 244 s on 16 vCPUs (AMD EPYC).", "CCSD(T) in a triple-zeta basis, and MP2 in a quadruple-zeta one, in the DFT code (17 atoms): 713 s on 32 vCPUs (AMD EPYC).", "CCSD(T) in a triple-zeta basis, and MP2 in a quadruple-zeta one, in the DFT code (4 atoms): 8 s on 4 vCPUs (AMD EPYC).", "search for the saddle point, with the learned potential OrbMol-v2 (21 atoms): 762 s on 4 vCPUs (AMD EPYC).", "PBE0-D3(BJ) saddle search and vibrations, in the DFT code (21 atoms): 2,424 s on 8 vCPUs (AMD EPYC).", "ωB97M-V saddle search, relaxations and vibrations, in the DFT code (21 atoms): 2,651 s on 16 vCPUs (AMD EPYC)."]}